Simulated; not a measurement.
{"formula": "MoPt", "space_group": "Pmma", "property": "surface energy and work function", "of": {"face": "(0 0 1)", "termination": "Pt, with Mo at 0.86 Å beneath it as cut"}, "method": {"name": "r²SCAN on a slab", "program": "dft", "known_error": "In our r²SCAN tests, work functions were 0.2 eV too low on average and up to 0.7 (37 faces of 16 crystals), and five elements' mean surface energies within 21% of measurement; compounds' are untested."}, "notes": ["The surface stress is rough: in our test on one face of a metal, it went from 0.8 to 1.9 N/m with the mesh and the thickness.", "The cut breaks 32.7 Mo–Pt (2.83 Å) and 16.4 Pt–Pt (2.76 Å) bonds per nm², for the two new faces together.", "The slab is bare and stoichiometric. A learned potential (PET-OMat) chose its cut and starting positions, from which r²SCAN relaxed it. A reconstruction may have been missed, and no other thickness was tried.", "The values leave out spin–orbit coupling."], "structure": {"cell": {"a": 4.476, "b": 2.729, "c": 4.952}, "sites": [["Mo", "2e", 0.25, 0, 0.1623], ["Pt", "2f", 0.25, 0.5, 0.6632]], "relaxed_in": "r²SCAN", "starting_structure": "a calculated one from the Materials Project", "slab": {"atoms": 12, "thickness_A": 14.9, "surface_cell": {"a": 2.73, "b": 4.48, "gamma": 90.0}}}, "values": {"surface_energy_J_per_m2": 2.38, "work_function_eV": 5.15, "tensile_surface_stress_averaged_over_directions_N_per_m": 1.6, "outer_atoms_move_out_from_slab_middle_A": {"Pt": -0.15}}, "ground_state": {"method": "r²SCAN", "program": "dft", "energy_above_hull_meV_per_atom": 0, "magnetic_order": "none"}, "run_times": {"this_property": ["The learned potential PET-OMat, first guess at the structure, which DFT may not use (4 atoms): 8 s on 4 vCPUs (AMD EPYC).", "The learned potential PET-OMat, screening and relaxations of candidate slabs, 3 runs (at most 112 atoms): from 23 s (1 face) to 88 s (13 faces) on 16 vCPUs (AMD EPYC), summing to 2.2 min.", "r²SCAN relaxation in a fixed cell, 3 runs (cell with vacuum): from 27 s (12 atoms, 126 k-points, 3 steps) to 70 s (16 atoms, 112 k-points, 5 steps) on 16 vCPUs (AMD EPYC), summing to 2.8 min.", "r²SCAN single point, 3 runs (cell with vacuum): from 16 s (12 atoms, 260 k-points) to 33 s (20 atoms, 180 k-points) on 16 vCPUs (AMD EPYC), summing to 70 s.", "r²SCAN single point, 3 runs (4 atoms): from 10 s (3,300 k-points) to 19 s (3,600 k-points) on 4 vCPUs (AMD EPYC), summing to 40 s.", "Together these used 1.7 vCPU-hours.", "These runs were for 3 cuts of its faces together."]}}